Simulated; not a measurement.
{"formula": "CdS", "space_group": "P6_3mc", "property": "the elastic constants, and the bulk, shear and Young's moduli", "method": {"name": "small strains, starting from the crystal as relaxed in revTPSS", "program": "VASP 6.6.1", "run_in": "revTPSS", "as_run": ["VASP strained the relaxed crystal, in revTPSS."], "in_general": "The cell is strained slightly along each independent direction, its atoms are relaxed, and the elastic constants are read from the stresses, in the ground state's own method and magnetic order. The moduli are Hill's means for a dense polycrystal at 0 K. They say how a perfect crystal gives at first, and nothing of when it yields or breaks. Our DFT code, VASP or ABINIT gives the forces and stresses, and our own scripts fit the constants to them. Outside our DFT code they also relax the atoms, and they correct VASP's stress for its cutoff."}, "notes": ["VASP strained the relaxed crystal, in revTPSS."], "structure": {"cell": {"a": 4.184, "c": 6.765}, "sites": [["Cd", "2b", "1/3", "2/3", 0], ["S", "2b", "1/3", "2/3", 0.3783]], "relaxed_in": "revTPSS", "starting_structure": "a measured one from the Crystallography Open Database"}, "values": {"bulk_modulus_in_GPa": 55, "shear_modulus_in_GPa": 15, "Young's_modulus_in_GPa": 42}, "notes_on_the_results": {"notes": ["Elastic constants in GPa (atoms relaxed under strains of about 1%, x along a and y in the plane of a and b): C₁₁ = 77.1, C₁₂ = 48.0, C₁₃ = 41.4, C₃₃ = 82.0, C₄₄ = 13.4.", "A polycrystal, by Hill's mean: bulk modulus 55.3 GPa, shear modulus 15.1 GPa, Young's modulus 41.6 GPa, Poisson's ratio 0.37."]}, "run_times": {"this_calculation": ["The learned potential PET-OMat, finite-difference Hessian to precondition DFT's relaxation, 5 runs (4 atoms): 10 to 20 s each on 4 vCPUs (AMD EPYC), summing to 63 s.", "VASP, revTPSS relaxation in a fixed cell for the elastic constants, 3 runs (4 atoms, 245 k-points): from 50 s (2 steps) to 3.9 min (3 steps) on 4 vCPUs (AMD EPYC), summing to 7.1 min.", "VASP, revTPSS relaxation in a fixed cell for the elastic constants, 2 runs (4 atoms, 245 k-points, 3 steps): 1.7 to 1.9 min each on 16 vCPUs (AMD EPYC).", "Together these used 90 vCPU-minutes."]}}